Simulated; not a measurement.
{"formula": "RaLaF5", "space_group": "C2/c", "property": "band gap", "method": {"name": "HSE06, without phonons or spin–orbit coupling, but for the values that name the coupling", "program": "dft"}, "notes": ["The change that spin–orbit coupling makes to the gap is from HSE06 made self-consistent with it.", "Coordinates of k are in the reciprocal axes of the conventional cell.", "The remaining notes are on the crystal's structure and ground state.", "Nearly all the compounds of Ra from which the hull is built are copies of like elements' compounds, so a missing competing phase is likelier than usual."], "structure": {"cell": {"a": 4.602, "b": 17.012, "c": 6.199, "beta": 92.52}, "sites": [["Ra", "4e", 0, 0.1755, 0.25], ["La", "4e", 0, 0.4252, 0.25], ["F", "4e", 0, 0.8773, 0.25], ["F", "8f", 0.0105, 0.3132, 0.0063], ["F", "8f", 0.2286, 0.4622, 0.5974]], "relaxed_in": "r²SCAN", "starting_structure": "a guess, made by putting other elements into another crystal's structure, with its cell estimated from like compounds, by learned potentials and a fit to DFT's volumes"}, "values": {"band_gap_eV": 8.95, "gap_type": "indirect, but nearly direct", "valence_top_at": "zone-boundary point k = (0, 1, 0)", "conduction_bottom_at": "Γ", "least_direct_gap_eV": 8.97, "least_direct_gap_at": "Γ", "band_gap_with_spin_orbit_eV": 8.85, "gap_type_with_spin_orbit": "direct, or nearly so", "least_direct_gap_with_spin_orbit_eV": 8.85}, "ground_state": {"method": "r²SCAN", "program": "dft", "energy_above_hull_meV_per_atom": 4, "band_gap_eV": 7.46, "band_gap_with_spin_orbit_eV": 7.35, "magnetic_order": "none"}, "notes_on_the_results": {"on_the_method": {"known_error": "In our tests on 19 halides to which it gave over 6 eV, HSE06 was 2 eV narrower than the measured gap on average."}}, "run_times": {"this_property": ["HSE06 single point with band energies (14 atoms, 36 k-points, bands at 6 k-points): 28 s on 16 vCPUs (Intel Xeon).", "HSE06 single point (14 atoms, 36 k-points): 7 s on 16 vCPUs (AMD EPYC).", "HSE06+SOC single point (14 atoms, 36 k-points): 10 min on 32 vCPUs (Intel Xeon).", "Together these used 5.6 vCPU-hours."]}}